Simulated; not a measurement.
{"formula": "MnCrF5", "space_group": "C2/c", "property": "shifts of the vibrations at Γ with pressure", "method": {"name": "harmonic modes at Γ, from force constants by displacements in r²SCAN+U, in cells with 2% less and more volume, with the shape and atoms relaxed, in the same magnetic order", "program": "The DFT code, with our own scripts for the modes and their slopes", "known_error": "We haven't tested a magnet's slopes against measurement, but in 14 insulators without moments, half of 62 measured slopes, all under 10 cm⁻¹ per GPa, were met within 0.4."}, "notes": ["A Grüneisen parameter is −d ln ν/d ln V, and a slope is that times the frequency over the bulk modulus, both at zero pressure and 0 K.", "Under 50 cm⁻¹ neither a Grüneisen parameter nor a slope counts as a value, since a small error in the forces can change them much.", "In our tests, two codes' Grüneisen parameters differed by up to 0.15 for lines above 170 cm⁻¹, and mostly by up to 0.4 for those from 90 to 150, and none under 90 was compared. For a line near 90 cm⁻¹ that pressure softens fast, they were −5.9 and −4.4.", "Polar modes are taken at their transverse frequencies.", "The cell's angles change too, so the axes' changes needn't add up to the volume's.", "The remaining notes are on the crystal's structure and ground state.", "In our tests on five chlorides and bromides, the gap in r²SCAN with a U was up to 1.5 eV too narrow. We have tested no fluoride, whose gap may be several eV too narrow.", "r²SCAN+U can choose the wrong magnetic order, or give one to a crystal that really has none."], "caution": "Some of these results are doubtful; see the notes after them.", "values": {"highest_mode_slope_cm-1_per_GPa": 7.3, "highest_mode_gruneisen_parameter": 1.0, "least_gruneisen_parameter_of_modes_from_50_cm-1": null, "modes": [{"frequency_cm-1": 42, "symmetry": "Bg", "allowed_in": "Raman", "gruneisen_parameter": null, "slope_cm-1_per_GPa": null, "kinetic_energy_and_motion": "F 99%"}, {"frequency_cm-1": 56, "symmetry": "Bg", "allowed_in": "Raman", "gruneisen_parameter": -10.8, "slope_cm-1_per_GPa": -7.1, "kinetic_energy_and_motion": "F 99%"}, {"frequency_cm-1": 85, "symmetry": "Ag", "allowed_in": "Raman", "gruneisen_parameter": null, "slope_cm-1_per_GPa": null, "kinetic_energy_and_motion": "F 100%"}, {"frequency_cm-1": 102, "symmetry": "Bu", "allowed_in": "infrared", "gruneisen_parameter": 1.6, "slope_cm-1_per_GPa": 1.8, "kinetic_energy_and_motion": "F 51%, Mn 34%, Cr 15%"}, {"frequency_cm-1": 129, "symmetry": "Bu", "allowed_in": "infrared", "gruneisen_parameter": 0.9, "slope_cm-1_per_GPa": 1.3, "kinetic_energy_and_motion": "F 54%, Mn 32%"}, {"frequency_cm-1": 144, "symmetry": "Au", "allowed_in": "infrared", "gruneisen_parameter": -0.2, "slope_cm-1_per_GPa": -0.3, "kinetic_energy_and_motion": "F 92%"}, {"frequency_cm-1": 151, "symmetry": "Ag", "allowed_in": "Raman", "gruneisen_parameter": 3.7, "slope_cm-1_per_GPa": 6.4, "kinetic_energy_and_motion": "Mn 84%, F 16%"}, {"frequency_cm-1": 155, "symmetry": "Ag", "allowed_in": "Raman", "gruneisen_parameter": -0.5, "slope_cm-1_per_GPa": -0.8, "kinetic_energy_and_motion": "F 99%"}, {"frequency_cm-1": 158, "symmetry": "Bg", "allowed_in": "Raman", "gruneisen_parameter": 2.0, "slope_cm-1_per_GPa": 3.7, "kinetic_energy_and_motion": "F 51%, Mn 49%"}, {"frequency_cm-1": 169, "symmetry": "Au", "allowed_in": "infrared", "gruneisen_parameter": 1.0, "slope_cm-1_per_GPa": 2.0, "kinetic_energy_and_motion": "F 54%, Mn 46%"}, {"frequency_cm-1": 179, "symmetry": "Ag", "allowed_in": "Raman", "gruneisen_parameter": 3.61, "slope_cm-1_per_GPa": 7.5, "kinetic_energy_and_motion": "F 87%"}, {"frequency_cm-1": 181, "symmetry": "Au", "allowed_in": "infrared", "gruneisen_parameter": -0.41, "slope_cm-1_per_GPa": -0.8, "kinetic_energy_and_motion": "F 89%"}, {"frequency_cm-1": 181, "symmetry": "Bu", "allowed_in": "infrared", "gruneisen_parameter": -0.82, "slope_cm-1_per_GPa": -1.7, "kinetic_energy_and_motion": "F 97%"}, {"frequency_cm-1": 212, "symmetry": "Bu", "allowed_in": "infrared", "gruneisen_parameter": 0.51, "slope_cm-1_per_GPa": 1.3, "kinetic_energy_and_motion": "F 84%"}, {"frequency_cm-1": 220, "symmetry": "Au", "allowed_in": "infrared", "gruneisen_parameter": 1.28, "slope_cm-1_per_GPa": 3.3, "kinetic_energy_and_motion": "F 79%"}, {"frequency_cm-1": 232, "symmetry": "Bg", "allowed_in": "Raman", "gruneisen_parameter": 0.74, "slope_cm-1_per_GPa": 2.0, "kinetic_energy_and_motion": "Mn 79%, F 21%"}, {"frequency_cm-1": 233, "symmetry": "Bg", "allowed_in": "Raman", "gruneisen_parameter": 0.62, "slope_cm-1_per_GPa": 1.7, "kinetic_energy_and_motion": "F 79%, Mn 21%"}, {"frequency_cm-1": 235, "symmetry": "Ag", "allowed_in": "Raman", "gruneisen_parameter": 0.47, "slope_cm-1_per_GPa": 1.3, "kinetic_energy_and_motion": "F 99%"}, {"frequency_cm-1": 237, "symmetry": "Bu", "allowed_in": "infrared", "gruneisen_parameter": 0.07, "slope_cm-1_per_GPa": 0.2, "kinetic_energy_and_motion": "F 71%, Cr 27%"}, {"frequency_cm-1": 245, "symmetry": "Bu", "allowed_in": "infrared", "gruneisen_parameter": 0.1, "slope_cm-1_per_GPa": 0.3, "kinetic_energy_and_motion": "F 65%, Mn 33%"}, {"frequency_cm-1": 252, "symmetry": "Au", "allowed_in": "infrared", "gruneisen_parameter": 2.74, "slope_cm-1_per_GPa": 8.0, "kinetic_energy_and_motion": "F 82%"}, {"frequency_cm-1": 257, "symmetry": "Bg", "allowed_in": "Raman", "gruneisen_parameter": 0.7, "slope_cm-1_per_GPa": 2.1, "kinetic_energy_and_motion": "F 65%, Mn 35%"}, {"frequency_cm-1": 265, "symmetry": "Bg", "allowed_in": "Raman", "gruneisen_parameter": 0.68, "slope_cm-1_per_GPa": 2.1, "kinetic_energy_and_motion": "F 92%"}, {"frequency_cm-1": 285, "symmetry": "Au", "allowed_in": "infrared", "gruneisen_parameter": 0.8, "slope_cm-1_per_GPa": 2.6, "kinetic_energy_and_motion": "F 58%, Cr 38%"}, {"frequency_cm-1": 308, "symmetry": "Bu", "allowed_in": "infrared", "gruneisen_parameter": 0.94, "slope_cm-1_per_GPa": 3.4, "kinetic_energy_and_motion": "F 56%, Cr 43%"}, {"frequency_cm-1": 311, "symmetry": "Ag", "allowed_in": "Raman", "gruneisen_parameter": 1.61, "slope_cm-1_per_GPa": 5.8, "kinetic_energy_and_motion": "F 100%"}, {"frequency_cm-1": 330, "symmetry": "Au", "allowed_in": "infrared", "gruneisen_parameter": 0.72, "slope_cm-1_per_GPa": 2.8, "kinetic_energy_and_motion": "F 48%, Cr 48%"}, {"frequency_cm-1": 360, "symmetry": "Bu", "allowed_in": "infrared", "gruneisen_parameter": 0.92, "slope_cm-1_per_GPa": 3.9, "kinetic_energy_and_motion": "Cr 43%, Mn 34%, F 23%"}, {"frequency_cm-1": 454, "symmetry": "Au", "allowed_in": "infrared", "gruneisen_parameter": 1.02, "slope_cm-1_per_GPa": 5.4, "kinetic_energy_and_motion": "Cr 69%, F 30%; stretches Cr–F"}, {"frequency_cm-1": 481, "symmetry": "Ag", "allowed_in": "Raman", "gruneisen_parameter": 1.46, "slope_cm-1_per_GPa": 8.2, "kinetic_energy_and_motion": "F 100%; stretches Cr–F"}, {"frequency_cm-1": 491, "symmetry": "Bg", "allowed_in": "Raman", "gruneisen_parameter": 1.24, "slope_cm-1_per_GPa": 7.1, "kinetic_energy_and_motion": "F 100%; stretches Cr–F"}, {"frequency_cm-1": 498, "symmetry": "Bu", "allowed_in": "infrared", "gruneisen_parameter": 1.32, "slope_cm-1_per_GPa": 7.6, "kinetic_energy_and_motion": "F 57%, Cr 42%; stretches Cr–F"}, {"frequency_cm-1": 509, "symmetry": "Au", "allowed_in": "infrared", "gruneisen_parameter": 1.31, "slope_cm-1_per_GPa": 7.7, "kinetic_energy_and_motion": "F 51%, Cr 49%; stretches Cr–F"}, {"frequency_cm-1": 534, "symmetry": "Bg", "allowed_in": "Raman", "gruneisen_parameter": 1.44, "slope_cm-1_per_GPa": 8.9, "kinetic_energy_and_motion": "F 96%; stretches Cr–F"}, {"frequency_cm-1": 556, "symmetry": "Bu", "allowed_in": "infrared", "gruneisen_parameter": 1.69, "slope_cm-1_per_GPa": 10.9, "kinetic_energy_and_motion": "F 79%, Cr 21%; stretches Cr–F"}, {"frequency_cm-1": 563, "symmetry": "Bu", "allowed_in": "infrared", "gruneisen_parameter": 1.46, "slope_cm-1_per_GPa": 9.5, "kinetic_energy_and_motion": "F 70%, Cr 29%; stretches Cr–F"}, {"frequency_cm-1": 580, "symmetry": "Ag", "allowed_in": "Raman", "gruneisen_parameter": 0.97, "slope_cm-1_per_GPa": 6.5, "kinetic_energy_and_motion": "F 100%; stretches Cr–F"}, {"frequency_cm-1": 591, "symmetry": "Au", "allowed_in": "infrared", "gruneisen_parameter": 1.24, "slope_cm-1_per_GPa": 8.5, "kinetic_energy_and_motion": "F 70%, Cr 30%; stretches Cr–F"}, {"frequency_cm-1": 626, "symmetry": "Bg", "allowed_in": "Raman", "gruneisen_parameter": 1.0, "slope_cm-1_per_GPa": 7.3, "kinetic_energy_and_motion": "F 98%; stretches Cr–F"}], "bulk_modulus_GPa": 86, "percent_change_of_axes_for_1_percent_of_volume": {"a": 0.3, "b": 0.41, "c": 0.32}}, "structure": {"cell": {"a": 8.627, "b": 6.291, "c": 7.382, "beta": 115.37}, "sites": [["Mn", "4e", 0, 0.4632, 0.25], ["Cr", "4a", 0, 0, 0], ["F", "4e", 0, 0.0905, 0.25], ["F", "8f", 0.0193, 0.2989, 0.9673], ["F", "8f", 0.2406, 0.0339, 0.628]], "relaxed_in": "r²SCAN+U (U = 1.7 eV on Mn and 1 eV on Cr)", "starting_structure": "a measured one from the Crystallography Open Database"}, "ground_state": {"method": "r²SCAN+U", "program": "dft", "energy_above_hull_meV_per_atom": 15, "magnetic_order": "ferromagnetic", "kind_of_order_is_decided_in_this_method": false}, "notes_on_the_results": {"notes": ["The lines at 42 and 85 cm⁻¹ move too unevenly on the two sides to have a single slope. Squeezing and stretching give Grüneisen parameters of −8.84 and −17.76 at 42 cm⁻¹; 0.64 and −2.25 at 85 cm⁻¹. Any other figure for such a line is the mean of the two sides', and counts as no value.", "In its harmonic spectrum, by frozen waves, a mode at Γ or on the zone's boundary is too soft, beside the calculation's noise, to be sure of its frequency or that it's real.", "The remaining notes are on the crystal's structure and ground state.", "The magnetic order is undecided, since the lowest states are too close to rank with confidence.", "The gap depends on the order: in r²SCAN+U and on the same k-points, another state, with opposed spins and no net moment, has a gap that is 0.49 eV wider."]}, "run_times": {"this_property": ["r²SCAN+U relaxation in a fixed cell, 9 runs (14 atoms, 245 k-points, spin-polarised): from 21 s (3 steps) to 41 s (5 steps) on 16 vCPUs (AMD EPYC), summing to 4.0 min.", "r²SCAN+U finite-difference Γ-point phonons with their ground state, 3 runs (14 atoms, 100 k-points, spin-polarised): 3.4 to 3.7 min each on 16 vCPUs (AMD EPYC), summing to 11 min.", "Together these used 3.9 vCPU-hours."]}}